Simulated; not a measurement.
{"formula": "MoMnAl2", "space_group": "P4mm", "property": "magnetic ordering temperature, exchange couplings and magnons", "method": {"name": "r²SCAN linear response, with a classical Monte Carlo", "program": "The DFT code and UppASD 6.0.2"}, "notes": ["The spins are turned slightly, with all the electrons free to relax, and the energy is mapped on E = −Σ J e·e over pairs of unit vectors, so a positive J favours parallel spins.", "The response is on a k-mesh of 864 points, with 92 empty bands and a smearing of 0.1 eV.", "The model leaves out anisotropy, which can hold a collinear order against a small gain.", "The Curie–Weiss temperature is much rougher than an ordering temperature, and can have the wrong sign where couplings compete.", "A coupling's neighbours are the number of such pairs that an atom of its first site has, on average."], "caution": "Some of these results are doubtful; see the notes after them.", "structure": {"cell": {"a": 3.017, "c": 5.973}, "sites": [["Mo", "1a", 0, 0, 0], ["Mn", "1b", 0.5, 0.5, 0.2371], ["Al", "1a", 0, 0, 0.4595], ["Al", "1b", 0.5, 0.5, 0.7349]], "relaxed_in": "r²SCAN", "starting_structure": "a calculated one from the Alexandria database"}, "values": {"neel_temperature_K": null, "mean_field_temperature_K": null, "curie_weiss_temperature_K": -57, "model_keeps_the_order": false, "magnon_bandwidth_meV": null, "mean_spins_within_spheres_μB": {"Mn": 0.49}, "chief_couplings": [{"pair": "Mn–Mn", "distance_Å": 3.02, "neighbours": 4, "spins": "opposed", "J_meV": -1.97}, {"pair": "Mn–Mn", "distance_Å": 4.27, "neighbours": 4, "spins": "parallel", "J_meV": -0.47}, {"pair": "Mn–Mn", "distance_Å": 5.97, "neighbours": 2, "spins": "parallel", "J_meV": 0.56}, {"pair": "Mn–Mn", "distance_Å": 6.03, "neighbours": 4, "spins": "parallel", "J_meV": -0.67}, {"pair": "Mn–Mn", "distance_Å": 6.69, "neighbours": 8, "spins": "opposed", "J_meV": -0.24}, {"pair": "Mn–Mn", "distance_Å": 6.75, "neighbours": 8, "spins": "opposed", "J_meV": -0.21}]}, "ground_state": {"method": "r²SCAN", "program": "dft", "energy_above_hull_meV_per_atom": 182, "magnetic_order": "antiferromagnetic", "kind_of_order_is_decided_in_this_method": false}, "notes_on_the_results": {"notes": ["In this calculation it is a metal.", "All of one atom's couplings add up to: Mn +7.21 meV. In such a sum each counts as positive where it favours this order. The model fades them out between 7 and 14 Å, and each sum is of the faded ones, though the chief couplings are given whole. In the model, parallel spins lie 11 meV per spin above this order, with the structure held.", "Cooled in UppASD, the model ends in a spiral or canted state, 0.13 meV per spin below this order. That gain is 3.5% of the cooled state's energy. In that state the Mn–Mn pairs at 3.02 Å that are opposed in this order have a mean cosine of −0.62, and the Mn–Mn pairs at 6.03 Å that are parallel in this order have a mean cosine of −0.22.", "In a classical Monte Carlo (UppASD) the cooled state orders at 15 K, against 29 K in mean field. Since that state isn't the collinear order that was calculated, neither of its temperatures is given as a value. Couplings from small turns may not hold so far from the calculated order, so they suggest only that turning some spins would lower it. Moments this small change their size as they turn, which the model leaves out, so the temperatures may be wrong by a factor of two or more.", "The remaining notes are on the crystal's structure and ground state.", "The magnetic order is undecided, since the lowest states are too close to rank with confidence. DFT often gives a metal weak moments that the real one lacks, so this one's may not be real."]}, "run_times": {"this_property": ["r²SCAN single point (8 atoms, 150 k-points, spin-polarised, light settings): 13 s on 4 vCPUs (Intel Xeon).", "r²SCAN single point with exchange couplings (8 atoms, 864 k-points, spin-polarised): 3.6 min on 16 vCPUs (AMD EPYC).", "UppASD, classical Heisenberg Monte Carlo temperature scan with the model's ground state (2 spins and 224 couplings per cell, supercells of some thousands of spins): 20 s on 16 vCPUs (AMD EPYC).", "Together these used 64 vCPU-minutes."]}}